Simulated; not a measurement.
{"formula": "Zr2Cu", "space_group": "I4/mmm", "property": "dilute substitutional solute", "of": {"solute": "Co"}, "method": {"name": "r²SCAN supercell, relaxed in a fixed cell and corrected for its strain", "program": "dft", "known_error": "In pure non-magnetic metals, plain r²SCAN missed 22 measured heats of solution by 0.13 eV on average and up to 0.5, 32 changes of volume by 0.6 Å³ and up to 3.8, with transition metals' the worst, and 18 bindings with a vacancy by 0.07 eV and up to 0.2, and all three heats at saturation were 0.3 to 0.7 eV too high; no compound was checked."}, "notes": ["One atom of Co took the place of one of Cu or Zr in a supercell of 54 atoms that repeats every 9.7 Å, and the atoms were relaxed in the fixed cell. Each of two unlike sites was calculated."], "caution": "The crystal's structure or ground state is in some doubt; see the notes after the results.", "structure": {"cell": {"a": 3.218, "c": 11.191}, "sites": [["Zr", "4e", 0, 0, 0.3463], ["Cu", "2a", 0, 0, 0]], "relaxed_in": "r²SCAN", "starting_structure": "a measured one from the Crystallography Open Database"}, "values": {"replaces": "Cu", "heat_of_solution_from_its_element_eV": -0.53, "chemical_potential_of_the_replaced_atom_for_that_heat_from_its_element_eV": -0.38, "heat_of_solution_at_saturation_eV": 0.11, "change_of_volume_Å3_per_solute_atom": -2.0, "solute_moment_μB": 1.5}, "ground_state": {"method": "r²SCAN", "program": "dft", "energy_above_hull_meV_per_atom": 0, "magnetic_order": "none"}, "notes_on_the_results": {"notes": ["Its heat of solution on Cu is −0.53 eV, counted from ferromagnetic fcc Co (space group Fm-3m, lower in r²SCAN than its usual form), so dissolving it gives off heat. That is for the growth of the host that favours the solute most, with a chemical potential, counted from the element at 0 K, of −0.38 eV for Cu, in equilibrium with elemental Zr. The heat would be 1.40 eV on Zr, in the growth that favours each. So those differences needn't be site preferences. The Co prefers the site of Cu to that of Zr by 1.99 eV where the host is grown poorest in Cu, and the site of Cu to that of Zr by 1.82 eV where it is poorest in Zr. At saturation the heat on Cu is 0.11 eV, with chemical potentials, counted from the elements at 0 K, of −0.64 eV for Co and −0.38 eV for Cu, in equilibrium with elemental Zr and solid ZrCo from the Materials Project. The higher the heat at saturation, the less dissolves. r²SCAN puts the magnetic metal Co too low in energy beside many of its compounds, so a heat that is counted from it may be some tenths of an eV too high, above all where the solute loses its moment.", "With the Co on Cu, relaxing moves the nearest atoms: 8 Zr by 0.03 Å inwards; 4 Cu by 0.01 Å inwards. The Co stays on the site, and as nearest neighbours has 8 Zr at 2.83 Å and 4 Cu at 3.21 Å. By the cell's stress and the host's bulk modulus, each atom of Co would shrink the crystal by 2.0 Å³, or 10% of a mean atom's volume. The Co has a moment of 1.54 μB. A real solute's may fluctuate or be screened, which this calculation can't show, and its size and heat depend on it. The cell has a net moment of 0.99 μB, along the solute's.", "On Zr the Co would change the volume by −12.0 Å³, has a moment of 1.88 μB, and has 4 Cu at 2.70 Å and 8 Zr at 2.84 to 3.24 Å.", "No site between the atoms was calculated. Each cell was relaxed again after the Co had been pushed 0.3 Å off its place, so that no symmetry could hold it. That gained no more than 0.02 eV. A lower form may still have been missed. Zero-point motion and the entropy of vibrations are left out.", "The remaining notes are on the crystal's structure and ground state.", "Learned potentials relaxed some other structures of this formula and put them higher, and DFT didn't calculate them, so one may still be lower."]}, "run_times": {"this_property": ["Choice of a supercell: 4 s on 16 vCPUs (AMD EPYC).", "r²SCAN single point, 3 runs (3 atoms, 2,700 k-points): 9 to 13 s each on 4 vCPUs (AMD EPYC), summing to 32 s.", "r²SCAN single point, 4 runs (54 atoms, spin-polarised): from 26 s (3×3×3 k-mesh) to 4.9 min (150 k-points) on 16 vCPUs (AMD EPYC), summing to 9.3 min.", "r²SCAN relaxation in a fixed cell, 8 runs (54 atoms, 3×3×3 k-mesh): from 21 s (3 steps) to 5.8 min (spin-polarised, 6 steps) on 16 vCPUs (AMD EPYC), summing to 15 min.", "Together these used 6.6 vCPU-hours.", "Its runs, timed or not, include those on the perfect crystal, but not any shared ones behind its elements' energies and its competing phases."]}}